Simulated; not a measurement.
{"what": "the Mg 2p and O 1s XPS lines at a defect", "defect": "Mg in place of Zr", "place": "3.2 Å from the electrode's outer plane at interface 1, in the monoclinic ZrO₂", "stack": "monoclinic ZrO₂(010) between TiN(001) electrodes with 5.5 more O per nm²", "series": ["XPS lines: Impurities in place of the oxide's cation at interface 1, in a stack of monoclinic ZrO₂(010) between TiN(001) electrodes with 5.5 more O per nm², by the element"], "model": "The clean cell has 300 atoms and an area of 108 Å², with sides of 10.7 and 10.8 Å. It repeats the electrode and the oxide with no vacuum, so it's a shorted capacitor with two interfaces, whose outer planes of metal are 22.0 Å apart. The electrode is 5 atomic planes of rock-salt TiN(001). It's strained by +3.3% and −2.3% in the plane, to fit the oxide, which has r²SCAN's lattice. The oxide has 6 O atoms beyond its formula for each interface. From interface 1 to 2, its planes of 8 cations have 14, 16, 16, 16, 16, 16, 16 and 14 O atoms before, between and after them. The learned potential PET-MAD annealed its faces from 2200 K, with springs that kept the electrode whole and the layers from mixing. r²SCAN took the lowest of 3 such stacks, tried 14 local disturbances on it (none of the last round lowered it by over 0.06 eV), and relaxed its atoms and period. It is one model, and a real interface has many structures.", "method": "XPS binding energies by ΔSCF in VASP 6.6.1, with plane waves to 420 eV and PAW potentials, in the meta-GGA r²SCAN, the meta-GGA LAK and the GGA PBEsol, each self-consistent. A binding energy is the total energy with one core electron taken from one atom, less the ground state's, with the atoms held. The valence electrons relax about the hole. The hole is spherical and has no spin, and the other core electrons are frozen, so there are no multiplets, spin–orbit splittings, satellites or widths. The structures were relaxed beforehand in our DFT code's r²SCAN. The runs have the one k-point (¼, ¼, 0), 0.2 eV of Gaussian smearing and no spin. The electron goes to the Fermi level, so the cell stays neutral. The hole's periodic images are removed by this study's own model of a Gaussian charge between grounded plates, with the oxide's calculated optical permittivity. The metal's electrons screen the hole, partly on its own atom, whose gain is counted in the bands within about 1 eV of the Fermi level. Holes are made only in the metal and within about 5.5 Å of it, since in so small a cell a further one and its images can pull the oxide's conduction band down to the Fermi level. The defect has the lowest form that a search found near its site, from starts that were built by rule or proposed by learned potentials. It's named as it was built, and its bonds show what it became. Only a few of the added and near atoms have a hole. Most near ones were picked for a bond to an added atom or for the largest change of their potential in our DFT code, so they aren't typical. The Fermi level sets its charge. Its own images are removed by that model too, with the static permittivity and a charge that is fitted to the far atoms' levels. The PAW files are Mg_GW, N, O, Ti_sv and Zr_sv. Where mixing didn't settle, a run went on by direct minimisation, and any error from FEXCP is that first try's.", "known_errors": "Against measurements, this study's HSE06 values (r²SCAN's at metals) were off on average by 0.32 eV (28.4%) in 55 shifts of atoms at interfaces or defects (with the right sign in 50 of the 51 of 0.3 eV or more), 0.33 eV (12.1%) in 16 shifts between layers (with the right sign in 16 of the 16 of 0.3 eV or more) and 0.42 eV (42% of a typical shift of 1 eV) in 38 lines counted from another element's or from a metal's Fermi level. Our marks are 25% with nine right signs in ten for each of the first two groups, and 0.5 eV for the third. By those, the first misses. Without GeO₂'s values, whose miss led us to change Ge's PAW file, the first group was 0.29 eV (26.6%) off, and the first misses. 49 more measured values have no calculated one. A measured peak's assignment to a bonding is itself often inferred, and some were measured on another shell, as Ga's and Ge's 3d. Of the shifts in the first two groups, O's 12 were 0.50 eV (32.1%) off. As a test of the frozen core, HSE06's shifts between gas molecules were set against all-electron ΔSCF in PySCF: Mg 2p was, in one shift, 0.18 eV (11%) too large; O 1s was, on average over 15 shifts, 0.02 eV (1%) off. The oxide's binding energies include this model's interface dipole, and are probably too high: against 18 measurements, such stacks' barriers for electrons in our DFT code's HSE06 were 0.8 eV off on average (25%) with oxidised interfaces and 1.3 eV (42%) with stoichiometric ones, mostly too low. In r²SCAN, in two stacks on Ru, a 4 × 4 mesh of k-points lowered the metal's line by 0.12 to 0.13 eV, which can be most of a metal atom's shift, and six of the oxide's by up to 0.06 eV (6% of a shift of 1 eV). In four stacks, twice the area moved eight of the oxide's lines by −0.07 to +0.12 eV. It raised most those whose hole draws part of an electron into the oxide, as happens where the barrier is low. ", "notes": ["With the defect, 5 bonds beyond the defect's own atoms have formed or broken, so the changes include a rearrangement of the stack."], "conventions": "A shift is positive where the binding energy is higher, and counts from a layer's mean line in the clean stack: O 1s from that of the monoclinic ZrO₂(010). A mean line is that of the layer's regular inner atoms, with their mean initial state and the mean screening of up to three of them. In the oxide they are those 3 to 5.5 Å from the metal, which screens them more than it would a thick film, and so unevenly that this zero is uncertain by a few tenths of an eV. A shift's initial-state part is that of the core's Kohn–Sham level in the ground state, and its final-state part is the rest, which comes from how the hole is screened. Each binding energy is calculated as a difference from the same line in a gas, and put on an absolute scale by the measured Mg 2p at 57.64 eV in Mg (as given in de Jesus Oliveira Araújo, J. Mol. Model., 32, 408, 2026) and O 1s at 539.9 eV in H₂O (as given in Huang, J. Chem. Theory Comput., 20, 7990, 2024). A shift uses no measured value. Bader charges are our DFT code's, in r²SCAN, without the hole. Atoms keep their numbers in the clean stack. A depth counts from the plane that divides two layers, which an interface's own atoms can lie on either side of. Added atoms follow the last. A change is an atom's binding energy with the defect, less its own in the clean stack. Places in Å count from the defect's centre, with z across the layers.", "mean_lines_of_the_clean_stack": [{"line": "O 1s", "layer": "monoclinic ZrO₂(010)", "inner_atoms": 32, "of_which_a_hole_counts_in_the_mean": 3, "shift_eV": "the zero", "O 1s binding energy from the Fermi level, eV": {"r²SCAN": 530.52, "LAK": 530.48, "PBEsol": 530.59}, "standard_deviation_of_their_initial_state_shifts_in_PBEsol_eV": 0.24, "part of the line that is screening by the other layers, in the continuum model, eV": -0.26}], "the_same_atoms_in_the_clean_stack": [{"atom": "O142", "place": "4.4 Å into the monoclinic ZrO₂(010) from the electrode's outer plane at interface 1", "bonds_angstrom": {"Zr156": 2.132, "Zr130": 2.144, "Zr136": 2.265, "Zr158": 2.298}, "bader_charge": -1.36, "O 1s shift, eV": {"r²SCAN": 0.32, "LAK": 0.32, "PBEsol": 0.32}, "parts_of_PBEsol's_shift_eV": {"initial_state": 0.29, "final_state": 0.03}, "O 1s binding energy from the Fermi level, eV": {"r²SCAN": 530.85, "LAK": 530.8, "PBEsol": 530.91}, "its_gain_of_electrons_with_the_hole_in_r²SCAN": 0.0}, {"atom": "O138", "place": "4.3 Å into the monoclinic ZrO₂(010) from the electrode's outer plane at interface 1", "bonds_angstrom": {"Zr154": 2.037, "Zr134": 2.107, "Zr130": 2.156}, "bond_angles_degrees": [102, 103, 147], "bader_charge": -1.3, "O 1s shift, eV": {"r²SCAN": -0.51, "LAK": -0.51, "PBEsol": -0.47}, "parts_of_PBEsol's_shift_eV": {"initial_state": -0.43, "final_state": -0.04}, "O 1s binding energy from the Fermi level, eV": {"r²SCAN": 530.01, "LAK": 529.98, "PBEsol": 530.12}, "its_gain_of_electrons_with_the_hole_in_r²SCAN": 0.0}], "with_the_defect": [{"place": "3.2 Å into the monoclinic ZrO₂(010) from the electrode's outer plane at interface 1", "new_bonds_angstrom": {"Ti103–O121": 2.48, "Ti104–O126": 2.01, "Ti118–O124": 2.05, "O138–Mg301": 1.99, "O142–Mg301": 2.06, "O145–Mg301": 2.1, "O289–Mg301": 1.99, "O293–Mg301": 2.19}, "broken_bonds_angstrom": {"N88–Ti118": 2.93, "N107–Ti118": 2.78}, "atoms_with_a_hole": [{"atom": "Mg301", "which": "added", "place": "3.2 Å into the monoclinic ZrO₂(010) from the electrode's outer plane at interface 1", "bonds_angstrom": {"O289": 1.993, "O138": 1.993, "O142": 2.06, "O145": 2.104, "O293": 2.192}, "bader_charge": 1.77, "Mg 2p binding energy from the Fermi level, eV": {"r²SCAN": 50.0, "LAK": 50.34, "PBEsol": 49.72}, "its_gain_of_electrons_with_the_hole_in_r²SCAN": 0.0}, {"atom": "O142", "which": "bonded to the added Mg", "place": "4.4 Å into the monoclinic ZrO₂(010) from the electrode's outer plane at interface 1", "bonds_angstrom": {"Mg301": 2.06, "Zr156": 2.096, "Zr136": 2.171, "Zr158": 2.3}, "bader_charge": -1.4, "O 1s shift, eV": {"r²SCAN": 0.14, "LAK": 0.16, "PBEsol": 0.13}, "parts_of_PBEsol's_shift_eV": {"initial_state": -0.07, "final_state": 0.2}, "O 1s binding energy from the Fermi level, eV": {"r²SCAN": 530.66, "LAK": 530.64, "PBEsol": 530.72}, "its_gain_of_electrons_with_the_hole_in_r²SCAN": 0.0, "change_eV": {"r²SCAN": -0.19, "LAK": -0.16, "PBEsol": -0.19}, "parts_of_PBEsol's_change_eV": {"initial_state": -0.35, "final_state": 0.16}}, {"atom": "O138", "which": "bonded to the added Mg", "place": "4.2 Å into the monoclinic ZrO₂(010) from the electrode's outer plane at interface 1", "bonds_angstrom": {"Mg301": 1.993, "Zr154": 1.998, "Zr134": 2.047}, "bond_angles_degrees": [105, 110, 144], "bader_charge": -1.34, "O 1s shift, eV": {"r²SCAN": -0.67, "LAK": -0.63, "PBEsol": -0.63}, "parts_of_PBEsol's_shift_eV": {"initial_state": -0.8, "final_state": 0.17}, "O 1s binding energy from the Fermi level, eV": {"r²SCAN": 529.86, "LAK": 529.85, "PBEsol": 529.96}, "its_gain_of_electrons_with_the_hole_in_r²SCAN": 0.0, "change_eV": {"r²SCAN": -0.16, "LAK": -0.13, "PBEsol": -0.16}, "parts_of_PBEsol's_change_eV": {"initial_state": -0.37, "final_state": 0.21}}], "near_atoms_angstrom": {"Mg301": [0.0, 0.0, 0.0], "O138": [0.12, 1.71, 1.02], "O289": [-1.24, 0.64, -1.42], "O142": [-1.33, -0.96, 1.24], "O145": [1.41, -0.77, 1.35], "O293": [1.41, -1.09, -1.27], "O126": [0.84, 2.18, -1.45], "O124": [-1.38, -2.02, -1.38], "Zr156": [0.01, -2.16, 2.32], "Ti105": [-0.3, 1.46, -2.86], "Zr134": [1.69, 2.82, 0.33], "Zr135": [2.76, -1.94, 0.06], "Ti118": [-2.25, -0.56, -2.51], "O150": [-2.6, 1.85, 1.49], "N102": [-0.49, -0.72, -3.42], "Zr136": [-2.69, -2.31, 0.22], "O139": [1.31, -3.18, 1.01]}, "PBEsol's initial-state changes of the near atoms' lines, with no hole, eV": {"O138 1s": -0.37, "O289 1s": -0.17, "O142 1s": -0.35, "O145 1s": -0.31, "O293 1s": -0.21, "O126 1s": 0.01, "O124 1s": 0.1, "Zr156 3d": -0.17, "Ti105 2p": -0.03, "Zr134 3d": -0.19, "Zr135 3d": -0.06, "Ti118 2p": -0.12, "O150 1s": -0.08, "N102 1s": -0.24, "Zr136 3d": -0.17, "O139 1s": -0.08}}], "agreement_of_the_functionals_on_the_changes": {"margin": 0.1, "all methods": {"on_each_atom's_sign": {"agree": 2, "disagree": 0}, "on_each_pair's_order": {"agree": 0, "disagree": 0, "too_close_to_tell": 1}}, "LAK against r²SCAN": {"on_each_atom's_sign": {"agree": 2, "disagree": 0}, "on_each_pair's_order": {"agree": 0, "disagree": 0, "too_close_to_tell": 1}, "mean_difference": 0.03, "mean_absolute_difference_as_percent_of_the_mean_size": 17.1, "mean_absolute_difference_in_changes_between_atoms_as_percent_of_their_mean_size": null}, "PBEsol against r²SCAN": {"on_each_atom's_sign": {"agree": 2, "disagree": 0}, "on_each_pair's_order": {"agree": 0, "disagree": 0, "too_close_to_tell": 1}, "mean_difference": 0.0, "mean_absolute_difference_as_percent_of_the_mean_size": 0.0, "mean_absolute_difference_in_changes_between_atoms_as_percent_of_their_mean_size": null}}, "median minutes for one hole on 32 CPUs, with each functional starting from the last one's orbitals": {"PBEsol": 14.8, "r²SCAN": 9.7, "LAK": 9.8}, "run_times": ["single points of the ground state in VASP, in PBEsol, then r²SCAN, then LAK, 2 runs (300 atoms): 2,150 to 3,950 s each on 32 vCPUs (AMD EPYC).", "single points with a core hole in VASP, in PBEsol, then r²SCAN, then LAK, 8 runs (300 atoms): 1,578 to 2,770 s each on 32 vCPUs (AMD EPYC)."]}